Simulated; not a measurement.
{"formula": "Ta", "space_group": "Im-3m", "property": "sound speeds, the Debye temperature, and rough estimates of the thermal conductivity", "method": {"name": "Christoffel's equation for sound, starting from the crystal as relaxed in revPBE+D3", "program": "dft", "run_in": "revPBE+D3", "by_quantity": ["Debye temperature, longitudinal speed of sound, transverse speed of sound: revPBE+D3, from the elastic constants"], "in_general": "The elastic constants, from strained cells in the ground state's own method, give the speeds and the Debye temperature. Cahill's model gives the conductivity of a glass, and Slack's formula a rough one for the crystal, with no scattering calculated and the anharmonicity guessed from Poisson's ratio. In our test on 51 measured crystals, with r²SCAN's elastic constants, Slack's was typically off by a factor of 2.6, either way. The ground state's own program gives the stresses. Our own scripts fit the elastic constants to them, and apply the published formulas."}, "values": {"longitudinal_sound_speed_of_a_polycrystal_in_km/s": 4.26, "shear_sound_speed_of_a_polycrystal_in_km/s": 2.1, "Debye_mean_of_the_sound_speeds_in_km/s": 2.35, "highest_sound_speed_in_any_direction_in_km/s": 4.37, "lowest_sound_speed_in_any_direction_in_km/s": 1.88, "acoustic_impedance_of_a_polycrystal_in_MRayl": 72.9, "Debye_temperature_from_the_elastic_constants_in_K": 269, "least_lattice_thermal_conductivity_at_300_K_by_Cahill's_model_in_W/(m_K)": 0.65, "lattice_thermal_conductivity_at_300_K_by_Slack's_formula_in_W/(m_K)": null}, "structure": {"cell": {"a": 3.274}, "sites": [["Ta", "2a", 0, 0, 0]], "relaxed_in": "revPBE+D3", "starting_structure": "a measured one from the Crystallography Open Database"}, "notes_on_the_results": {"notes": ["Sound, from the elastic constants by the DFT code's revPBE+D3: in a polycrystal 4.26 km/s lengthwise and 2.10 in shear, from a bulk modulus of 210 GPa, a shear modulus of 75.3 GPa and a density of 17.12 g/cm³. Its acoustic impedance is 72.9 MRayl.", "The three waves' speeds in km/s are 4.12, 2.26 and 2.26 along a. Over all directions they range from 1.88 to 4.37.", "Debye temperature: 269 K, from a mean speed of 2.35 km/s, which is over the single crystal's directions and weights the slowest waves most.", "Cahill's model gives 0.65 W/(m K) at 300 K for the conductivity that its lattice would have as a glass, which is roughly the least that it could have.", "In revPBE+D3 it is a metal, whose electrons carry and scatter heat, so Slack's estimate is left out."]}, "run_times": {"this_calculation": ["revPBE+D3 relaxation in a fixed cell for the elastic constants, 2 runs (1 atom, 29×29×29 k-mesh, 1 step): 6 to 9 s each on 4 vCPUs (AMD EPYC)."]}}